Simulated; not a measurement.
{"formula": "Mn3TiO8", "space_group": "R-3m", "property": "Bader charges", "method": {"name": "r²SCAN+U+rVV10 (U = 1.7 eV on Mn and 1.4 eV on Ti), with Bader's analysis of the density", "program": "our DFT code", "known_error": "In our tests on over 100 crystals, our DFT code's and VASP's mean charges of an element differed by 0.01 e in the median, and by about 0.3 e at most, in perchlorates, where our DFT code's match a calculation with all the electrons."}, "notes": ["Sites are numbered by element in the order of the structure's list, and are given only where an element's atoms differ by 0.05 e or more.", "A Bader charge is not an oxidation state: in a salt it's usually smaller, and in an alloy it also counts how the atoms share the space.", "Our own script averages the atoms' charges, and gives any maximum of the density on a bond between two like atoms of a non-metal or metalloid to those atoms.", "The remaining notes are on the crystal's structure and ground state.", "In our tests on oxides, the gap in r²SCAN with a U missed measured ones by 0.5 eV on average, and was about as often too wide as too narrow.", "r²SCAN+U+rVV10 can choose the wrong magnetic order, or give one to a crystal that really has none."], "values": {"mean_charges_e": {"Mn": 1.99, "Ti": 2.38, "O": -1.04}, "charges_of_unlike_sites_e": {"O1": -1.0, "O2": -1.06}, "mean_basin_volumes_Å3": {"Mn": 6.8, "Ti": 6.8, "O": 12.6}}, "structure": {"cell": {"a": 5.793, "c": 13.223}, "sites": [["Mn", "9d", 0.5, 0, 0.5], ["Ti", "3b", 0, 0, 0.5], ["O", "6c", 0, 0, 0.2382], ["O", "18h", 0.1626, 0.8374, 0.0952]], "relaxed_in": "r²SCAN+U+rVV10 (U = 1.7 eV on Mn and 1.4 eV on Ti)", "starting_structure": "a calculated one from the Alexandria database"}, "ground_state": {"method": "r²SCAN+U+rVV10", "program": "our DFT code", "energy_above_hull_meV_per_atom": 122, "magnetic_order": "antiferromagnetic"}, "notes_on_the_results": {"notes": ["The remaining notes are on the crystal's structure and ground state.", "Another structure of this formula, one from the Materials Project in space group P6_3mc, lies 62 meV per atom below the crystal."]}, "run_times": {"this_property": ["Our DFT code, r²SCAN+U+rVV10 single point with Bader charges (24 atoms, 200 k-points, spin-polarised): 32 s on 16 vCPUs (AMD EPYC)."]}}